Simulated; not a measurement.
{"formula": "CrPd6Sn", "space_group": "P4/mmm", "property": "magnetic moments under pressure", "method": {"name": "r²SCAN, from cells of slightly less and more volume with the shape and atoms relaxed, at 0 K", "program": "dft", "known_error": "In our tests of r²SCAN on three strongly magnetic metals, the net moment's fall with pressure was within 12% of the measured one in two of them, but three times too small in YFe₂, and in 29 crystals whose d ln m/d ln V was 1 or more, another meta-GGA found no magnetic order in half, and typically differed by a factor of two in the rest."}, "notes": ["The values leave out spin–orbit coupling.", "The remaining notes are on the crystal's structure and ground state.", "r²SCAN puts the magnetic metals Cr, Fe and Co too low in energy beside many of their compounds, so one that has been made can seem unstable, most of all where that element is among its competing phases.", "r²SCAN can give a metal moments that are too large, or that the real one lacks, and can choose the wrong order."], "structure": {"cell": {"a": 3.968, "c": 7.826}, "sites": [["Cr", "1a", 0, 0, 0], ["Pd", "1c", 0.5, 0.5, 0], ["Pd", "1d", 0.5, 0.5, 0.5], ["Pd", "4i", 0, 0.5, 0.2442], ["Sn", "1b", 0, 0, 0.5]], "relaxed_in": "r²SCAN", "starting_structure": "a calculated one from the Alexandria database"}, "values": {"log_moment_slope_with_log_volume": 0.65, "hydrostatic_bulk_modulus_GPa": 166}, "ground_state": {"method": "r²SCAN", "program": "dft", "energy_above_hull_meV_per_atom": 21, "magnetic_order": "antiferromagnetic"}, "notes_on_the_results": {"notes": ["With 2% less and more volume (steps of 0.02 in ln V), and the shape and atoms relaxed, in the same magnetic order, the pressure changes by +3.49 and −3.13 GPa, which is a bulk modulus of 166 GPa. Each 1% of volume changes a by 0.34% and c by 0.32%.", "The integral of the spin density's size, which is 0.51 μB per atom, changes by −1.31% when squeezed and by +1.29% when stretched, so d ln m/d ln V is 0.65."]}, "run_times": {"this_property": ["r²SCAN relaxation in a fixed cell, 5 runs (16 atoms, 392 k-points, spin-polarised): from 20 s (2 steps) to 1.9 min (3 steps) on 16 vCPUs, summing to 5.7 min."]}}